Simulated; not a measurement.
{"formula": "Ni2InGa5", "space_group": "Immm", "property": "relaxed structure and formation energy", "method": {"name": "r²SCAN", "program": "dft", "known_error": "On alloys and other crystals with few anions or none in our tests, it missed measured formation enthalpies by 0.05 eV per atom and volumes by 1.5% on average. Its competing phases and elements may have used any of our builds. Put on one zero, their energies agreed within 0.13 meV per atom in nine of ten, but about one magnetic run in fifty ended in another state."}, "notes": ["A learned potential took the relaxation's first steps, and DFT finished it. No distortion of lower symmetry was looked for, except any that an order of spins or orbitals brings, so the crystal may be unstable against one.", "The hull is built from a list of measured and predicted phases of these elements, in the same method. Most of those were relaxed by a learned potential and then loosely by DFT, which in a few left the potential's cell as it was.", "In our tests the cohesive energies of 22 transition metals missed by 0.4 eV per atom on average, and a compound carries its elements' errors in proportion.", "The states at the Fermi level are averaged over about 0.1 eV.", "A label such as Ga1 counts that element's sites, in the structure's order.", "Our list of phases has no other structure of this formula, so none was compared."], "values": {"formation_energy_eV_per_atom": -0.169, "energy_above_hull_meV_per_atom": 112, "cohesive_energy_eV_per_atom": 3.41, "band_gap_eV": 0.0, "states_at_fermi_level_per_eV_per_atom": 0.32, "unenhanced_sommerfeld_coefficient_mJ_per_K2_per_mol_of_atoms": 0.75, "density_g_per_cm3": 7.67, "volume_Å3_per_atom": 15.71, "magnetic_order": "none", "dimensions_of_bonding": 3, "is_polar": false, "nearest_neighbours_Å": {"Ni–Ga": 2.36, "Ni–In": 2.71}, "neighbours": {"Ni": "7 Ga (1 at 2.36, 2 at 2.51 and 4 at 2.56 Å) and 2 In at 2.71 Å", "In": "4 Ni at 2.71 Å and 12 Ga (4 at 3.28 and 8 at 3.37 Å)", "Ga1": "2 Ni at 2.36 Å (180° apart) and 8 Ga at 2.74 Å", "Ga2": "3 Ni (1 at 2.51 and 2 at 2.56 Å), 6 Ga at 2.63 to 2.91 Å and 3 In (1 at 3.28 and 2 at 3.37 Å)"}, "shortest_distances_of_other_pairs_Å": {"Ni–Ni": 3.73, "In–In": 3.73}, "lowest_mixture_of_other_formulas": [{"formula": "Ni3Ga7", "space_group": "R-3m", "share_of_atoms": 0.833, "formation_energy_eV_per_atom": -0.337, "structure_is_from": "our own calculations"}, {"formula": "In", "share_of_atoms": 0.125}, {"formula": "Ga", "share_of_atoms": 0.042}], "energy_above_that_mixture_meV_per_atom": 112}, "structure": {"cell": {"a": 3.733, "b": 7.798, "c": 8.638}, "sites": [["Ni", "4i", 0, 0, 0.2269], ["In", "2b", 0, 0.5, 0.5], ["Ga", "2c", 0.5, 0.5, 0], ["Ga", "8l", 0, 0.3134, 0.1592]], "relaxed_in": "r²SCAN", "before_relaxation": {"source": "a calculated one from the Alexandria database", "space_group": "Immm", "cell": {"a": 3.642, "b": 7.859, "c": 9.155}, "sites": [["Ni", "4i", 0, 0, 0.2337], ["In", "2b", 0, 0.5, 0.5], ["Ga", "2c", 0.5, 0.5, 0], ["Ga", "8l", 0, 0.3063, 0.1535]]}}, "notes_on_the_results": {"notes": ["The formation energy is relative to ferromagnetic fcc Ni, tetragonal In and α-Ga.", "No lower state came from starting with parallel spins."]}, "run_times": {"relaxation_and_ground_state": ["The learned potential PET-OMat, first guess at the structure, which DFT may not use (8 atoms): 8 s on 4 vCPUs (Intel Xeon).", "r²SCAN single point, 5 runs (8 atoms): from 5 s (81 k-points, spin-polarised) to 27 s (288 k-points, spin-polarised, light settings) on 4 vCPUs, summing to 81 s.", "r²SCAN relaxation, 2 runs (8 atoms): 11 s (320 k-points, 6 steps) and 12 s (800 k-points, 4 steps) on 16 vCPUs (Intel Xeon).", "r²SCAN single point with band energies (8 atoms, 375 k-points, bands at 300 k-points): 19 s on 16 vCPUs (Intel Xeon).", "Together these used 17 vCPU-minutes."]}}